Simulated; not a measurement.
{"formula": "Sn4SbSeS2", "space_group": "P2/m", "property": "optical response and colour of a metal", "method": {"name": "r²SCAN+rVV10", "program": "dft", "known_error": "In our tests on 21 metals, its reflectance near 633 nm missed the measured one by 4 percentage points in the median, but by 19 to 28 in copper, TiN and AuAl₂, and in an earlier test by 38 in VN."}, "notes": ["The spectrum is that of independent particles, without local fields or spin–orbit coupling. The free electrons' damping isn't calculated, but taken as 0.1 eV. The transitions between bands are smeared by 0.1 eV, and their lifetimes, which would smooth peaks and dips, are left out.", "A reflectance is a flat surface's at normal incidence, and the colour is that of its mirror reflection in daylight. They and ε are means over polarisations. The film is free-standing and has that mean ε, and the sunlight is AM1.5G. The sphere is far smaller than the wavelength, and a value for a range is a mean over photon energy. The dip is the lowest clear local minimum from 390 to 750 nm, and its place is only rough.", "The lowest plasmon is taken as the first energy at which ε₁ rises through zero with an ε₂ under 2, or under 5 if that zero is sharp. The strongest peak of energy loss can lie far higher. Over 8 eV ε₁ often grazes zero, so the plasmon can be many eV wide, and another zero could have counted. Its energy hasn't been tested against measurement."], "values": {"unscreened_plasma_energy_of_free_electrons_eV": 4.24, "least_unscreened_plasma_energy_over_polarisations_eV": 3.91, "polarisation_of_plasmon_and_onset": "in the direction in which the crystal conducts best", "lowest_plasmon_eV": 15.79, "interband_onset_eV": null, "reflectance_percent": {"450 nm": 62, "550 nm": 65, "633 nm": 66, "650 nm": 65}, "permittivity_at_633_nm": {"ε1": -0.61, "ε2": 44}, "dip_in_reflectance": {"wavelength_nm": 480, "reflectance_percent": 61}, "interband_ε2": {"0.5 eV": 28, "0.75 eV": 12, "1 eV": 12, "1.25 eV": 16, "1.5 eV": 31, "2 eV": 41, "3 eV": 19, "5 eV": 4.9}, "plasmonic_quality_−ε1/ε2_at_633_nm": 0.01, "colour_CIELAB": {"L*": 84, "a*": 1, "b*": 2, "C*": 2}, "sunlight_absorbed_by_an_opaque_piece_percent": 40, "daylight_through_a_10_nm_film_percent": 12, "width_of_hyperbolic_range_eV": 0.0, "absorption_of_a_small_sphere_in_water_um2_per_um3": {"400 to 700 nm": 9.7, "700 to 1350 nm": 2.8}, "mean_interband_ε2_from_800_to_2500_nm": 17}, "structure": {"cell": {"a": 7.183, "b": 4.189, "c": 7.254, "beta": 110.03}, "sites": [["Sn", "2m", 0.2614, 0, 0.7523], ["Sn", "2n", 0.2623, 0.5, 0.2551], ["Sb", "1a", 0, 0, 0], ["Se", "1f", 0, 0.5, 0.5], ["S", "1e", 0.5, 0.5, 0], ["S", "1g", 0.5, 0, 0.5]], "relaxed_in": "r²SCAN+rVV10", "starting_structure": "a calculated one from the Alexandria database"}, "ground_state": {"method": "r²SCAN+rVV10", "program": "dft", "energy_above_hull_meV_per_atom": 110, "magnetic_order": "none"}, "notes_on_the_results": {"notes": ["The free electrons' plasma energy is 4.24 eV (4.4 along b, 4.4 at 52° from c and 3.9 at 32° from a). The plasmon is given for light polarised in the direction in which the crystal conducts best. That polarisation's ε₁ first rises through zero at 0.84 eV, but with an ε₂ of 18 that is too damped to count as a plasmon. The lowest zero that is sharp, or has little loss, is the plasmon at 15.79 eV.", "Up to 8 eV, the mean ε₂ of the transitions between bands has local peaks of 48 at 1.8 eV and 4.4 at 7.4 eV. For light polarised in the direction in which the crystal conducts best, the ε₂ of the transitions between bands is already over 1 at 0.3 eV, the lowest energy that is looked at, so no onset is given. A clear window, in which it stays under 1 just above the plasmon, is looked for only where the plasmon lies under 5 eV.", "At 633 nm, by axis, ε is −2.0 + 45i along b, −1.9 + 42i at 6° from c and 2.1 + 44i nearly perpendicular to the bc plane.", "Between 0.5 and 5 eV, a small sphere of it in water absorbs with its most prominent peak at 0.80 eV, where its cross-section for each volume is 6.2 μm² per μm³ and ε is −1.3 + 10i for the polarisation that absorbs most. By 5 eV that cross-section has risen further, to 105. The sphere's plasmon needs ε₁ near −3.5 and a small ε₂.", "From 1.92 eV to 1.99 eV, ε₁ is negative for one polarisation and positive for another, and that is the widest of several such stretches. But to count as hyperbolic it has to be larger in size than ε₂ in both, and no such range is 0.05 eV wide. Within that stretch it comes nearest at 1.96 eV, where ε is −2.0 + 42i at 5° from c and 2.0 + 44i nearly perpendicular to the bc plane."]}, "run_times": {"this_property": ["r²SCAN+rVV10 single point with independent-particle optics (8 atoms, 288 k-points, 72-point k-mesh for the optics, 107 bands, k·p interpolation between the k-points): 21 s on 16 vCPUs (AMD EPYC)."]}}